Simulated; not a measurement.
{"formula": "BaSr5Ga4", "space_group": "C2/m", "property": "orbital make-up of the electronic states", "method": {"name": "r²SCAN, with Löwdin's projections of the states", "program": "our DFT code", "known_error": "In our tests on 61 crystals, our DFT code and VASP agreed within 0.05 eV on a centre and 1 point on a share nine times in ten, but another choice of orbitals often changes a share by 10 to 60% of itself, and typically moves a centre by 0.1 eV, or by 0.3 for an early metal's d and 0.7 for a metal's p."}, "notes": ["Our DFT code projects the states on free atoms' orbitals, made orthogonal by Löwdin's method, and our own script averages over energy, so counts and shares are approximate.", "A shell's centre is the mean energy of the middle 80% of its filled states, over all its element's atoms, and its marks are the means around their 10% and 90% points. Its count includes its share of the bonds, so a formally empty shell has one too.", "Energies are from the Fermi level, and states are counted down to −17 eV. A shell may have gaps between its marks, so its centre is a mean and needn't be a level. Weight in a distant band can pull a mark far out, and the centre too.", "Densities of states are of both spins, and are converged to about 5%, except beside narrow peaks and in dips. Those at the Fermi level are averaged over about 0.1 eV, so beside a steep edge they take in its tail.", "The rest of the states lies in shells that aren't named, such as most elements' outer s, or in no orbital, as between the atoms. Most metals' empty p shells aren't projected on, so their neighbours' counts and shares take in part of that weight.", "The empty d shells of Ba and Sr are projected on for the shares, and not for the counts.", "The d shells of Ba and Sr are wide enough to take in part of the neighbours' states, so their weight at the Fermi level can be too high.", "These states are calculated without spin–orbit coupling, which would split Ba 5p."], "caution": "The crystal's structure or ground state is in some doubt; see the notes after the results.", "values": {"filled_shells": {"Ba 5p": {"electrons_per_atom": 5.9, "centre_eV": -13.99, "lower_mark_eV": -14.1, "upper_mark_eV": -13.9}, "Ga 4s": {"electrons_per_atom": 1.7, "centre_eV": -5.7, "lower_mark_eV": -6.5, "upper_mark_eV": -3.9}, "Ga 4p": {"electrons_per_atom": 3.0, "centre_eV": -1.1, "lower_mark_eV": -2.5, "upper_mark_eV": -0.3}}, "states_at_the_fermi_level_per_eV_per_atom": 0.7, "mean_states_per_eV_per_atom_in_ranges_from_the_fermi_level": {"−1.5 to 0 eV": 0.78, "−0.3 to 0 eV": 0.68, "0 to 0.3 eV": 0.61, "0 to 1.5 eV": 0.69}, "shares_at_the_fermi_level_percent": {"Ga 4p": 43, "Sr 4d": 39, "Ba 5d": 9, "Ga 4s": 2, "the rest": 8}, "states_at_the_fermi_level_per_eV_per_atom_of_its_element": {"Ba 5d": 0.61, "Sr 4d": 0.54, "Ga 4s": 0.031, "Ga 4p": 0.74}}, "structure": {"cell": {"a": 16.443, "b": 5.413, "c": 8.09, "beta": 92.54}, "sites": [["Ba", "2a", 0, 0, 0], ["Sr", "2c", 0, 0, 0.5], ["Sr", "4i", 0.3319, 0, 0.4914], ["Sr", "4i", 0.3345, 0, 0.9923], ["Ga", "4i", 0.1617, 0, 0.7517], ["Ga", "4i", 0.4893, 0, 0.2676]], "relaxed_in": "r²SCAN", "starting_structure": "a calculated one from the Alexandria database"}, "ground_state": {"method": "r²SCAN", "program": "our DFT code", "energy_above_hull_meV_per_atom": 113, "magnetic_order": "ferromagnetic", "kind_of_order_is_decided_in_this_method": false}, "notes_on_the_results": {"notes": ["Within 1.5 eV of the Fermi level the density of states, per eV and atom and averaged over about 0.1 eV, is highest (1.10) at −1.10 eV. It stays above half of that from −1.43 to −0.38 eV. Within 1.5 eV of the Fermi level it is lowest (0.45) at the lower end of that range.", "The remaining notes are on the crystal's structure and ground state.", "The magnetic order is undecided, since no order with opposed spins was tried. DFT often gives a metal weak moments that the real one lacks, so this one's may not be real."]}, "run_times": {"this_property": ["Our DFT code, r²SCAN single point with density of states, 4 runs (10 atoms, 1,352-point k-mesh for the density of states, spin-polarised): from 1.7 min (245 k-points) to 8.9 min (847 k-points) on 16 vCPUs, summing to 20 min.", "Of these, the runs added for the analysis of the shells (methods run: r²SCAN) used 3.8 vCPU-hours.", "Of these, the runs added for the analysis of the Fermi level (methods run: r²SCAN) used 91 vCPU-minutes.", "A calculation may also rest on runs that weren't added for it."]}}